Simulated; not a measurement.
{"formula": "NaTlIrF6", "space_group": "P-31c", "property": "Bader charges", "method": {"name": "r²SCAN, with Bader's analysis of the density", "program": "our DFT code", "known_error": "In our tests on over 100 crystals, our DFT code's and VASP's mean charges of an element differed by 0.01 e in the median, and by about 0.3 e at most, in perchlorates, where our DFT code's match a calculation with all the electrons."}, "notes": ["A Bader charge is not an oxidation state: in a salt it's usually smaller, and in an alloy it also counts how the atoms share the space.", "Our own script averages the atoms' charges, and gives any maximum of the density on a bond between two like atoms of a non-metal or metalloid to those atoms.", "The values leave out spin–orbit coupling.", "The remaining notes are on the crystal's structure and ground state.", "The magnetic orders were compared without spin–orbit coupling, which is strong on Ir, and can change which is lowest.", "r²SCAN can choose the wrong magnetic order, or give one to a crystal that really has none."], "caution": "The crystal's structure or ground state is in some doubt; see the notes after the results.", "structure": {"cell": {"a": 5.704, "c": 11.625}, "sites": [["Na", "2c", "1/3", "2/3", 0.25], ["Tl", "2b", 0, 0, 0], ["Ir", "2d", "2/3", "1/3", 0.25], ["F", "12i", 0.0471, 0.3889, 0.6554]], "relaxed_in": "r²SCAN", "starting_structure": "a calculated one from the Alexandria database"}, "values": {"mean_charges_e": {"Na": 0.91, "Tl": 0.94, "Ir": 2.15, "F": -0.67}, "mean_basin_volumes_Å3": {"Na": 8.4, "Tl": 32.2, "Ir": 12.4, "F": 16.6}}, "ground_state": {"method": "r²SCAN", "program": "our DFT code", "energy_above_hull_meV_per_atom": 29, "magnetic_order": "ferromagnetic", "kind_of_order_is_decided_in_this_method": false}, "notes_on_the_results": {"notes": ["The basins leave out 7% of the cell, where the density is under 0.001 electrons per bohr³.", "The remaining notes are on the crystal's structure and ground state.", "The magnetic order is undecided, since the lowest states are too close to rank with confidence.", "The gap depends on the order: in r²SCAN and on the same k-points, another state, with opposed spins and no net moment, has a gap that is 0.08 eV wider.", "Without a U, the gap in r²SCAN of a compound with moments on an open d shell can be several times too narrow."]}, "run_times": {"this_property": ["Our DFT code, r²SCAN single point with Bader charges (18 atoms, 150 k-points, spin-polarised): 27 s on 16 vCPUs (Intel Xeon)."]}}